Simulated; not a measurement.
{"formula": "MnPd4Zn5", "space_group": "P4/mmm", "property": "Bader charges", "method": {"name": "r²SCAN, with Bader's analysis of the density", "program": "our DFT code", "known_error": "In our tests on over 100 crystals, our DFT code's and VASP's mean charges of an element differed by 0.01 e in the median, and by about 0.3 e at most, in perchlorates, where our DFT code's match a calculation with all the electrons."}, "notes": ["Sites are numbered by element in the order of the structure's list, and are given only where an element's atoms differ by 0.05 e or more.", "A Bader charge is not an oxidation state: in a salt it's usually smaller, and in an alloy it also counts how the atoms share the space.", "Our own script averages the atoms' charges, and gives any maximum of the density on a bond between two like atoms of a non-metal or metalloid to those atoms.", "Electrons between the atoms, as in an electride, count as an atom's unless the density has a maximum there.", "The remaining notes are on the crystal's structure and ground state.", "r²SCAN can give a metal moments that are too large, or that the real one lacks, and can choose the wrong order."], "caution": "The crystal's structure or ground state is in some doubt; see the notes after the results.", "values": {"mean_charges_e": {"Mn": 0.45, "Pd": -0.51, "Zn": 0.32}, "charges_of_unlike_sites_e": {"Pd1": -0.54, "Pd2": -0.48, "Zn1": 0.48, "Zn2": 0.08, "Zn3": 0.47}, "mean_basin_volumes_Å3": {"Mn": 13.1, "Pd": 16.9, "Zn": 11.9}}, "structure": {"cell": {"a": 3.078, "c": 14.797}, "sites": [["Mn", "1a", 0, 0, 0], ["Pd", "2g", 0, 0, 0.2], ["Pd", "2g", 0, 0, 0.4004], ["Zn", "1d", 0.5, 0.5, 0.5], ["Zn", "2h", 0.5, 0.5, 0.1027], ["Zn", "2h", 0.5, 0.5, 0.3]], "relaxed_in": "r²SCAN", "starting_structure": "a calculated one from the Alexandria database"}, "ground_state": {"method": "r²SCAN", "program": "our DFT code", "energy_above_hull_meV_per_atom": 20, "magnetic_order": "antiferromagnetic"}, "notes_on_the_results": {"notes": ["The remaining notes are on the crystal's structure and ground state.", "Against the structure on which the magnetic orders were first compared, the lowest one's relaxation strains the crystal by up to 2.7% and shifts atoms by up to 0.05 Å."]}, "run_times": {"this_property": ["Our DFT code, r²SCAN single point with Bader charges (20 atoms, 324 k-points, spin-polarised): 42 s on 16 vCPUs (AMD EPYC)."]}}